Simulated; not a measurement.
{"formula": "BaCuN", "space_group": "C2/c", "property": "surface energy and work function", "of": {"face": "(1 1 0)", "terminations": ["N, with Ba at 0.12 Å beneath it as cut", "BaCuN, with Cu at 0.72 Å beneath it as cut"]}, "method": {"name": "r²SCAN on a slab", "program": "dft", "known_error": "In our r²SCAN tests, work functions were 0.2 eV too low on average and up to 0.7 (37 faces of 16 crystals), and five elements' mean surface energies within 21% of measurement; compounds' are untested."}, "notes": ["The surface stress is rough: in our test on one face of a metal, it went from 0.8 to 1.9 N/m with the mesh and the thickness.", "The cut breaks 19.5 Ba–Cu (3.29 to 3.56 Å), 11.2 Ba–N (2.78 to 2.99 Å), 1.4 Cu–Cu (2.47 Å) and 1.4 Cu–N (1.87 Å) bonds per nm², for the two new faces together.", "The slab's two sides differ, so its energy and stress are their means, and any pair of numbers is in the order of the terminations.", "The slab is bare and stoichiometric. A learned potential (PET-OMat) chose its cut and starting positions, from which r²SCAN relaxed it, with its middle held. A reconstruction may have been missed, and no other thickness was tried."], "caution": "Some of these results are doubtful; see the notes after them.", "structure": {"cell": {"a": 14.402, "b": 5.574, "c": 9.494, "beta": 102.79}, "sites": [["Ba", "4e", 0, 0.2827, 0.25], ["Ba", "8f", 0.1684, 0.2383, 0.6292], ["Cu", "4c", 0.25, 0.25, 0], ["Cu", "8f", 0.0743, 0.2315, 0.9413], ["N", "4a", 0, 0, 0], ["N", "8f", 0.1587, 0.457, 0.8942]], "relaxed_in": "r²SCAN", "starting_structure": "a measured one from the Crystallography Open Database", "slab": {"atoms": 36, "thickness_A": 10.4, "surface_cell": {"a": 7.72, "b": 9.49, "gamma": 101.9}}}, "values": {"mean_surface_energy_J_per_m2": 0.93, "work_function_eV": [2.12, 2.21], "mean_tensile_surface_stress_averaged_over_directions_N_per_m": 0.3, "outer_atoms_move_out_from_slab_middle_A": [{"N": -0.64}, {"Ba": -0.03, "N": -0.88, "Cu": -1.06}]}, "ground_state": {"method": "r²SCAN", "program": "dft", "energy_above_hull_meV_per_atom": 0, "magnetic_order": "none"}, "notes_on_the_results": {"notes": ["Those differ slightly, which adds to the error of any difference between the runs, and can by itself fail a check.", "Relaxing forms new Cu–N bonds of 1.90 Å in place of severed ones.", "It moves Cu atoms by up to 2.0 Å, so the values are of a face that has rearranged, and may no longer end as it was cut.", "The remaining notes are on the crystal's structure and ground state.", "The ground state's bands, in r²SCAN, touch or overlap only slightly, and that functional can close a real gap."]}, "run_times": {"this_property": ["The learned potential PET-OMat, first guess at the structure, which DFT may not use (18 atoms): 10 s on 4 vCPUs (AMD EPYC).", "The learned potential PET-OMat, screening and relaxations of candidate slabs, 4 runs: from 73 s (at most 112 atoms, 1 face) to 10 min (at most 112 atoms, 15 faces) on 16 vCPUs, summing to 15 min.", "r²SCAN relaxation in a fixed cell, 5 runs (cell with vacuum): from 46 s (36 atoms, 28 k-points, 5 steps) to 2.2 min (72 atoms, 21 k-points, 5 steps) on 16 vCPUs (AMD EPYC), summing to 6.1 min.", "r²SCAN single point, 7 runs: from 33 s (18 atoms, 600 k-points) to 3.7 min (36 atoms, 70 k-points, cell with vacuum) on 16 vCPUs, summing to 12 min.", "r²SCAN single point (18 atoms, 490 k-points): 6.7 min on 4 vCPUs (Intel Xeon Platinum 8124M).", "r²SCAN single point (72 atoms, 40 k-points, cell with vacuum): 16 min on 16 vCPUs (AMD EPYC).", "r²SCAN single point with band energies (36 atoms, 60 k-points, bands at 18 k-points, cell with vacuum): 3.5 min on 16 vCPUs (Intel Xeon).", "Together these used 15 vCPU-hours.", "These runs were for 5 cuts of its faces together."]}}